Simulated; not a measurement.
{"formula": "Ca2MnReO6", "space_group": "P2_1/c", "property": "relaxed structure and formation energy", "method": {"name": "r²SCAN+U (U = 1.7 eV on Mn)", "program": "dft", "known_error": "On oxides and halides with a U in our tests, it missed measured formation enthalpies by 0.03 eV per atom and volumes by 1% on average. Its competing phases and elements may have used any of our builds. Put on one zero, their energies agreed within 0.13 meV per atom in nine of ten, but about one magnetic run in fifty ended in another state."}, "notes": ["A learned potential took the relaxation's first steps, and DFT finished it. No distortion of lower symmetry was looked for, except any that an order of spins or orbitals brings, so the crystal may be unstable against one.", "The values with spin–orbit coupling rest on a further run, with no atom moved and the spins started along c. All the others leave it out.", "The hull is built from a list of measured and predicted phases of these elements, in the same method. Most of those were relaxed by a learned potential and then loosely by DFT, which in a few left the potential's cell as it was.", "The energies of the metals with a U, and of O₂, F₂ and Cl₂, each have a shift that is fitted to measured formation enthalpies.", "A label such as O1 counts that element's sites, in the structure's order.", "The formation energy is relative to fcc Ca, Mn's fitted energy, hcp Re and O₂'s fitted energy.", "Our list of phases has no other structure of this formula, so none was compared.", "The magnetic orders were compared without spin–orbit coupling, which is strong on Re, and can change which is lowest.", "r²SCAN+U can choose the wrong magnetic order, or give one to a crystal that really has none."], "caution": "Some of these results are doubtful; see the notes after them.", "structure": {"cell": {"a": 5.428, "b": 5.632, "c": 9.424, "beta": 124.38}, "sites": [["Ca", "4e", 0.2318, 0.0595, 0.7444], ["Mn", "2a", 0, 0, 0], ["Re", "2d", 0.5, 0, 0.5], ["O", "4e", 0.1596, 0.1872, 0.4519], ["O", "4e", 0.2741, 0.7207, 0.4467], ["O", "4e", 0.3585, 0.0349, 0.2602]], "relaxed_in": "r²SCAN+U (U = 1.7 eV on Mn)", "before_relaxation": {"source": "a calculated one from the Materials Project", "space_group": "P2_1/c", "cell": {"a": 5.43, "b": 5.61, "c": 9.393, "beta": 124.69}, "sites": [["Ca", "4e", 0.2335, 0.0573, 0.7457], ["Mn", "2a", 0, 0, 0], ["Re", "2d", 0.5, 0, 0.5], ["O", "4e", 0.1584, 0.1933, 0.453], ["O", "4e", 0.2707, 0.718, 0.4498], ["O", "4e", 0.3489, 0.031, 0.2553]]}}, "values": {"formation_energy_eV_per_atom": -2.589, "energy_above_hull_meV_per_atom": 0, "band_gap_eV": 0.0, "states_at_fermi_level_per_eV_per_atom": 0.06, "unenhanced_sommerfeld_coefficient_mJ_per_K2_per_mol_of_atoms": 0.15, "density_g_per_cm3": 5.83, "volume_Å3_per_atom": 11.89, "magnetic_order": "ferrimagnetic", "kind_of_order_is_decided_in_this_method": false, "net_moment_μB_per_formula_unit": 4.0, "formation_energy_with_spin_orbit_eV_per_atom": -2.585, "band_gap_with_spin_orbit_eV": 0.0, "states_at_fermi_level_with_spin_orbit_per_eV_per_atom": 0.06, "dimensions_of_bonding": 3, "is_polar": false, "nearest_neighbours_Å": {"Re–O": 1.88, "Mn–O": 2.11, "Ca–O": 2.31}, "neighbours": {"Ca": "8 O at 2.31 to 2.77 Å [1 more O at 3.22 Å]", "Mn": "6 O (2 at 2.11, 2 at 2.12 and 2 at 2.20 Å) [MnO₆ octahedron]", "Re": "6 O (2 at 1.88, 2 at 1.94 and 2 at 1.95 Å) [ReO₆ octahedron]", "O1": "1 Re at 1.95 Å, 1 Mn at 2.12 Å and 3 Ca (1 at 2.33, 1 at 2.62 and 1 at 2.65 Å)", "O2": "1 Re at 1.88 Å, 1 Mn at 2.20 Å and 3 Ca (1 at 2.38, 1 at 2.59 and 1 at 2.77 Å)", "O3": "1 Re at 1.94 Å, 1 Mn at 2.11 Å and 2 Ca at 2.31 and 2.37 Å"}, "shortest_distances_of_other_pairs_Å": {"Ca–Mn": 3.13, "Ca–Re": 3.18, "Ca–Ca": 3.82, "Mn–Re": 3.89}, "lowest_mixture_of_other_formulas": [{"formula": "Ca5Re2O12", "space_group": "R-3c", "share_of_atoms": 0.633, "formation_energy_eV_per_atom": -2.786, "structure_is_from": "the Materials Project"}, {"formula": "MnO", "space_group": "Fm-3m", "share_of_atoms": 0.2, "formation_energy_eV_per_atom": -1.97, "structure_is_from": "the Materials Project"}, {"formula": "CaReO3", "space_group": "Cmcm", "share_of_atoms": 0.167, "formation_energy_eV_per_atom": -2.448, "structure_is_from": "our own calculations"}], "energy_above_that_mixture_meV_per_atom": -22}, "measured": ["The measured ordered moment of its Mn atoms is 4.35 μB, at 2 K, by neutron diffraction, on a powder (Cavichini et al., arXiv:1802.02815, 2018). The order that was measured isn't listed here, so this moment says nothing for or against the calculated order.", "The measured Néel temperature is 121 K, in a canted A-type pattern, by magnetisation, on a polycrystal (Cavichini et al., arXiv:1802.02815, 2018).", "An ordered moment that is measured by neutrons includes the orbital part, and in an antiferromagnet is lowered by zero-point fluctuations of the spins, while a calculated one is the spin within a sphere."], "notes_on_the_results": {"notes": ["The states at the Fermi level are averaged over about 0.1 eV. Its bands overlap so little that this average may be what gives it most of them, so they and the Sommerfeld coefficient are only rough.", "Through its 8 O, Ca shares faces with 1 Mn and 1 Re, edges with 4 Ca, 2 Mn and 2 Re, and corners with 6 Ca, 1 Mn and 1 Re. Through its 6 O, Mn shares faces with 2 Ca, edges with 4 Ca, and corners with 2 Ca and 6 Re. Through its 6 O, Re shares faces with 2 Ca, edges with 4 Ca, and corners with 2 Ca and 6 Mn.", "The relaxed crystal is itself among the listed phases, one from the Materials Project, and the Materials Project or the COD lists a sample in its space group.", "The magnetic order is undecided, since the lowest states are too close to rank with confidence.", "The gap depends on the order: in r²SCAN+U and on the same k-points, another state, with opposed spins and no net moment, has a gap of 0.36 eV.", "Occupations of the d shells' natural orbitals, out of 1 for each spin, with U = 1.7 eV on Mn: Mn, majority 0.99 × 3, 0.97, 0.96 and minority 0.11, 0.09, 0.05, 0.04, 0.03.", "The electrons with a U may settle in several states, and this is the lowest that a search found in this cell.", "Any gap is under 0.05 eV, as the valence and conduction bands touch or nearly do.", "With spin–orbit coupling any gap is at most 0.03 eV.", "The crystal comes out as a metal with its U, which suits insulators: a U favours moments, and an order of charges or orbitals that would open a gap can be missed."]}, "run_times": {"relaxation_and_ground_state": ["r²SCAN+U single point, 4 runs (20 atoms, spin-polarised): from 12 s (24 k-points, light settings) to 25 s (36 k-points) on 4 vCPUs (AMD EPYC), summing to 73 s.", "r²SCAN+U single point, 27 runs (spin-polarised): from 14 s (20 atoms, 120 k-points, light settings) to 2.2 min (40 atoms, 210 k-points) on 16 vCPUs (AMD EPYC), summing to 14 min.", "r²SCAN+U search for the lowest filling of the orbitals, 2 runs (20 atoms, 12 k-points, spin-polarised, light settings): 13 to 59 s each on 4 vCPUs (AMD EPYC).", "r²SCAN+U relaxation, 3 runs (spin-polarised): from 33 s (20 atoms, 160 k-points, 7 steps) to 78 s (40 atoms, 54 k-points, 6 steps) on 16 vCPUs (AMD EPYC), summing to 3.1 min.", "r²SCAN+U single point with band energies, 3 runs (20 atoms, 420 k-points, spin-polarised): from 34 s (bands at 18 k-points) to 58 s (bands at 275 k-points) on 16 vCPUs (AMD EPYC), summing to 2.2 min.", "r²SCAN+U single point with density of states (20 atoms, 72 k-points, 576-point k-mesh for the density of states, spin-polarised): 41 s on 16 vCPUs (AMD EPYC).", "r²SCAN+U+SOC single point with density of states (20 atoms, 72 k-points, 576-point k-mesh for the density of states): 7.7 min on 16 vCPUs (AMD EPYC).", "r²SCAN+U+SOC single point with band energies (20 atoms, 72 k-points, bands at 18 k-points): 2.0 min on 16 vCPUs (AMD EPYC).", "Together these used 8.1 vCPU-hours."]}}